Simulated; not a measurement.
{"formula": "MgAu6Ga", "space_group": "P4/mmm", "property": "orbital make-up of the electronic states", "method": {"name": "r²SCAN, with Löwdin's projections of the states", "program": "our DFT code", "known_error": "In our tests on 61 crystals, our DFT code and VASP agreed within 0.05 eV on a centre and 1 point on a share nine times in ten, but another choice of orbitals often changes a share by 10 to 60% of itself, and typically moves a centre by 0.1 eV, or by 0.3 for an early metal's d and 0.7 for a metal's p."}, "notes": ["Our DFT code projects the states on free atoms' orbitals, made orthogonal by Löwdin's method, and our own script averages over energy, so counts and shares are approximate.", "A shell's centre is the mean energy of the middle 80% of its filled states, over all its element's atoms, and its marks are the means around their 10% and 90% points. Its count includes its share of the bonds, so a formally empty shell has one too.", "Energies are from the Fermi level, and states are counted down to −12 eV, or −17 for Ga 4s and Ga 4p. A shell may have gaps between its marks, so its centre is a mean and needn't be a level. Weight in a distant band can pull a mark far out, and the centre too.", "Densities of states are of both spins, and are converged to about 5%, except beside narrow peaks and in dips. Those at the Fermi level are averaged over about 0.1 eV, so beside a steep edge they take in its tail.", "These states are calculated without spin–orbit coupling, which would split Au 5d."], "caution": "Some of these results are doubtful; see the notes after them.", "structure": {"cell": {"a": 4.068, "c": 8.341}, "sites": [["Mg", "1a", 0, 0, 0], ["Au", "1c", 0.5, 0.5, 0], ["Au", "1d", 0.5, 0.5, 0.5], ["Au", "4i", 0, 0.5, 0.2486], ["Ga", "1b", 0, 0, 0.5]], "relaxed_in": "r²SCAN", "starting_structure": "a calculated one from the Alexandria database"}, "values": {"filled_shells": {"Au 5d": {"electrons_per_atom": 9.7, "centre_eV": -4.77, "lower_mark_eV": -6.6, "upper_mark_eV": -2.9}, "Ga 4s": {"electrons_per_atom": 1.5, "centre_eV": -6.35, "lower_mark_eV": -9.6, "upper_mark_eV": -1.4}, "Ga 4p": {"electrons_per_atom": 2.5, "centre_eV": -4.17, "lower_mark_eV": -7.7, "upper_mark_eV": -0.4}}, "states_at_the_fermi_level_per_eV_per_atom": 0.36, "mean_states_per_eV_per_atom_in_ranges_from_the_fermi_level": {"−1.5 to 0 eV": 0.29, "−0.3 to 0 eV": 0.38, "0 to 0.3 eV": 0.33, "0 to 1.5 eV": 0.28}, "shares_at_the_fermi_level_percent": {"Au 5d": 24, "Ga 4p": 21, "Ga 4s": 7, "the rest": 49}, "states_at_the_fermi_level_per_eV_per_atom_of_its_element": {"Au 5d": 0.11, "Ga 4s": 0.19, "Ga 4p": 0.59}}, "ground_state": {"method": "r²SCAN", "program": "our DFT code", "energy_above_hull_meV_per_atom": 64, "magnetic_order": "none"}, "notes_on_the_results": {"notes": ["Within 1.5 eV of the Fermi level the density of states, per eV and atom and averaged over about 0.1 eV, is highest (0.38) at −0.55 eV. Within 1.5 eV of the Fermi level it is lowest (0.14) at the lower end of that range.", "The rest of the states lies in shells that aren't named, such as most elements' outer s, or in no orbital, as between the atoms. At the Fermi level it is so large that the named shells are a poor description. Most metals' empty p shells aren't projected on, so their neighbours' counts and shares take in part of that weight."]}, "run_times": {"this_property": ["Our DFT code, r²SCAN single point with density of states (8 atoms, 405 k-points, 2,048-point k-mesh for the density of states): 14 s on 16 vCPUs (AMD EPYC)."]}}